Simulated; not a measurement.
{"formula": "C15H12Br2O", "space_group": "Cc", "property": "spin–orbit splittings at the band edges", "method": {"name": "r²SCAN with spin–orbit coupling", "program": "dft", "known_error": "In our tests on 11 semiconductors with no atom heavier than tellurium, r²SCAN's split-off energies were typically 5% under the measured ones (in Carrier and Wei, arXiv:cond-mat/0403409), while its gaps are usually too narrow, and its spin splittings have had only one test against measurement (Sakano et al., arXiv:1205.3005)."}, "notes": ["The bands, and so the gap, were made self-consistent with spin–orbit coupling, with no atom moved.", "Coordinates of k are in the reciprocal axes of the conventional cell.", "The remaining notes are on the crystal's structure and ground state.", "In a crystal of molecules, the gap in r²SCAN+rVV10 was typically 35 to 45% narrower than by G₀W₀ in our tests."], "values": {"r²SCAN_gap_without_the_coupling_eV": 3.09, "r²SCAN_gap_with_the_coupling_eV": 3.08, "valence_top_at": "near k = (0.5, 0, 0.33)", "conduction_bottom_at": "near k = (0.96, 0.29, 0.04)", "valence_spin_splitting_meV": 11, "valence_spin_splitting_coefficient_α_eV_Å": 0.11, "conduction_spin_splitting_meV": 1}, "structure": {"cell": {"a": 20.35, "b": 7.214, "c": 10.198, "beta": 117.09}, "sites": [["C", "4a", 0, 0.0083, 0], ["C", "4a", 0.0378, 0.1543, 0.4706], ["C", "4a", 0.1014, 0.2735, 0.7318], ["C", "4a", 0.1022, 0.2376, 0.5979], ["C", "4a", 0.1624, 0.3536, 0.8469], ["C", "4a", 0.1646, 0.2829, 0.5814], ["C", "4a", 0.2246, 0.3994, 0.8296], ["C", "4a", 0.2257, 0.3632, 0.6968], ["C", "4a", 0.2641, 0.0905, 0.3525], ["C", "4a", 0.2688, 0.1262, 0.2226], ["C", "4a", 0.3185, 0.1559, 0.4862], ["C", "4a", 0.328, 0.2247, 0.2269], ["C", "4a", 0.3772, 0.2584, 0.4909], ["C", "4a", 0.3824, 0.2933, 0.3611], ["C", "4a", 0.4437, 0.3997, 0.3586], ["H", "4a", 0.05, 0.1247, 0.3793], ["H", "4a", 0.0528, 0.2411, 0.7456], ["H", "4a", 0.1613, 0.3807, 0.9504], ["H", "4a", 0.1651, 0.2557, 0.477], ["H", "4a", 0.2178, 0.0112, 0.348], ["H", "4a", 0.2259, 0.0763, 0.1186], ["H", "4a", 0.272, 0.4632, 0.9191], ["H", "4a", 0.2741, 0.3972, 0.6833], ["H", "4a", 0.3156, 0.1272, 0.5877], ["H", "4a", 0.3334, 0.2506, 0.1276], ["H", "4a", 0.4189, 0.3076, 0.5963], ["H", "4a", 0.4785, 0.4749, 0.0769], ["O", "4a", 0.4505, 0.4151, 0.2462], ["Br", "4a", 0.0731, 0.2092, 0.1006], ["Br", "4a", 0.4567, 0.1548, 0.8862]], "relaxed_in": "r²SCAN+rVV10", "starting_structure": "a measured one from the Crystallography Open Database"}, "ground_state": {"method": "r²SCAN+rVV10", "program": "dft", "energy_above_hull_meV_per_atom": 183, "magnetic_order": "none"}, "notes_on_the_results": {"notes": ["Without the coupling, neither edge is a threefold level that lies clear of the other bands, so no split-off energy is given.", "Spins at the valence edge: the band's two branches lie 11 meV apart. The edge lies 0.159 Å⁻¹ from the zone-boundary point k = (0, 0, 0.5), where time reversal makes them meet, and 5.4 meV higher than the band there. Near that point they part by 2αk, with a linear coefficient α of 0.11 eV Å along [3 0 2] and next to nothing across it. The spins keep mostly to one axis, along [0 1 0]. Their component along it makes up 100% of their squared length, with each direction of k weighted by its splitting squared. But the spin–orbit field that splits the branches keeps less to one axis than the spins do, since they follow it more fully along some axes than along others. The field's share, which is the largest α² over the sum of α² along α's three principal axes, is 97%, and counts as the overall share. Rashba's pattern makes up 50% of the spins' squared length, with the same weights.", "Spins at the conduction edge: the band's two branches lie within 1 meV of each other. The edge is a valley away from the k-points at which time reversal makes them meet, so it has no linear coefficient."]}, "run_times": {"this_property": ["r²SCAN single point, 2 runs (60 atoms): 16 s (16 k-points) and 22 s (60 k-points) on 16 vCPUs (Intel Xeon).", "r²SCAN single point with band energies, 3 runs (60 atoms, 16 k-points): from 24 s (bands at 10 k-points) to 47 s (bands at 43 k-points) on 16 vCPUs (Intel Xeon), summing to 1.9 min.", "r²SCAN+SOC single point with band energies (60 atoms, 16 k-points, with a search for the band edges over many further k-points): 3.1 min on 16 vCPUs (Intel Xeon).", "Together these used 89 vCPU-minutes."]}}